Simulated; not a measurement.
{"property": "adsorption energy", "adsorbate": "CH4", "adsorbate_name": "methane", "adsorbate_formula": "CH4", "surface": "bare monoclinic ZrO₂(-111)", "series": ["Adsorption of the hydrides of C, N, O and F on bare monoclinic ZrO₂(-111), changing the element", "Adsorption of the fluoromethanes on bare monoclinic ZrO₂(-111), changing the number of F", "Adsorption of CHx on bare monoclinic ZrO₂(-111), changing the number of H", "Adsorption of compounds of C on bare monoclinic ZrO₂(-111), changing the ligands", "Adsorption of the compounds MH4 on bare monoclinic ZrO₂(-111), changing the central atom M", "Adsorption of CH4 on bare oxides, changing the oxide", "Adsorption of CH4 on monoclinic ZrO₂(-111), changing how the surface is ended"], "definition": "The energy of the slab with one adsorbate, less those of the relaxed clean slab and the free adsorbate, so that a negative one means binding. It has no zero-point, thermal or spin–orbit term.", "method": "Plane-wave PAW DFT, with a dipole correction and Gaussian smearing of 0.01 eV, extrapolated to none. r²SCAN+rVV10 relaxed the slabs at a cutoff of 570 eV with the Γ point. rev-vdW-DF2, RPBE-D3, HSE06-D3 and ωB97M-V are self-consistent single points on those structures, at 510 eV (570 for ωB97M-V). D3 is the dftd3 library's, with zero damping for RPBE and Becke–Johnson damping for HSE06. The free adsorbate is in a box, at Γ. The DFT code's cutoffs are the middle of a smooth edge, and its single points have its search for lower electronic states. The slab's runs have no spin, and that with the adsorbate was tested for a magnetic state.", "slab": "The slab was cut from the bulk crystal, with 3 trilayers, of which the lowest is held. Its back is bare and relaxed. Its cell has 72 O and 36 Zr, and one adsorbate on one side, which is 0.75 per nm².", "search": "The learned potential PET-MAD with D3 proposed poses from 80 starts and 48 further moves. DFT took a few steps in 10 trials, and went on to relax 4. The search was for the whole molecule, and didn't look for its reactions, whose products may lie much lower. Starts were put in contact, so a barrier may lie between the gas and a structure here.", "known_errors": "Against 25 measured energies of small molecules on bare MgO, TiO₂ and ZnO, r²SCAN+rVV10 passed our check. It missed them by 0.12 eV on average (20% of their mean), always binding too strongly, and changes between like cases by 0.08 eV (23%). The other methods' errors in the energies were 9% in rev-vdW-DF2, 17% in RPBE-D3, 24% in HSE06-D3 and 19% in ωB97M-V. In 76 adsorptions of molecules on silicon and, less often, its oxide and nitride, mostly weak ones, the mean differences from our values corrected to CCSD(T) were 8% (0.05 eV) for r²SCAN+rVV10, 10% for rev-vdW-DF2, 12% for ωB97M-V, 15% for RPBE-D3 and 17% for HSE06-D3. In 70 random cases, two searches that were at least as thorough as this one differed by over 0.05 eV in five (by up to 1.2 eV, or about 50%), and in a sixth only one of them found a minimum with the molecule whole. So a lower structure is missed in a few per cent or more. In 25 cases, 1.3 to 2 times the area moved the energy by 0.02 eV on average (1%), and 0.19 at most. In 27 cases on nine crystalline faces, a slab half as thick again moved it by 0.01 eV on average (1%) and 0.08 at most, but on rutile TiO₂(110) the thickness moved it by up to 0.3 eV (12%).", "adsorption_energy_eV": {"r²SCAN+rVV10": -0.29, "rev-vdW-DF2": -0.22, "RPBE-D3": -0.22, "HSE06-D3": -0.31, "ωB97M-V": -0.3}, "agreement": "The 5 functionals agree on the sign. They span 0.09 eV, or 31% of r²SCAN+rVV10's value.", "in_r²SCAN+rVV10": {"geometry": {"about": "A bond here is a distance within 0.4 Å of the sum of two covalent radii, or 0.3 Å with H, and a partial one within about 0.7 Å.", "binding": "Its H is near enough to the surface's Zr for a long or partial bond.", "bonds_to_the_surface": {"adsorbate H (which had bonds to 1 C) to surface Zr (which had bonds to 6 O)": {"ang": [2.64], "bond_index_ICOBI": [0.02]}}, "height_of_its_lowest_C_over_the_outermost_O_ang": 1.88, "its_most_changed_bonds_free_and_adsorbed_ang": {"C–H": [[1.088, 1.094], [1.088, 1.092], [1.087, 1.088], [1.087, 1.088]]}, "largest_move_in_the_slab_but_for_H_ang": {"O": 0.06}, "shortest_distance_to_its_periodic_images_ang": 10.36}, "parts_of_the_energy_eV": {"straining_the_slab": 0.01, "straining_the_adsorbate": 0.02, "joining_the_two_in_those_shapes": -0.32}, "rVV10's_term_within_the_whole_eV": -0.13, "bader_charges_e": {"net_on_the_adsorbate's_atoms": 0.0, "at_its_closest_bonds_before_and_after": {"adsorbate H (which had bonds to 1 C)": [0.0, -0.02], "surface Zr (which had bonds to 6 O)": [2.65, 2.65]}}, "dipole_of_the_free_adsorbate_debye": 0.0, "shift_of_the_vacuum_level_on_adsorption_eV": -0.15, "vibrations": {"about": "Harmonic and unscaled. The slab is fixed. Modes against the surface are rough, and those under 100 cm⁻¹ aren't listed.", "free_per_cm": [3151, 3149, 3149, 3031, 1561, 1561, 1326, 1325, 1325], "adsorbed_per_cm": [3150, 3121, 3097, 2988, 1579, 1552, 1356, 1339, 1282, 284, 151, 133, 105], "change_of_zero_point_energy_on_adsorption_eV": 0.04}, "other_relaxed_structures": [{"binding": "Its C is near enough to the surface's Zr for a long or partial bond.", "closest_bonds": ["adsorbate C (which had bonds to 4 H) to surface Zr (which had bonds to 6 O), 3.07 Å"], "energy_from_the_same_zero_eV": -0.28}], "structure": {"about": "In Å, from the slab's nearest atom, with z along the outward normal.", "cell_ang": [[11.97, 0.0, 0.0], [-4.981, 11.115, 0.0], [0.0, 0.0, 26.0]], "adsorbate": ["C 1.89 1.75 2.33", "H 1.57 2.27 3.23", "H 2.30 2.50 1.65", "H 1.02 1.23 1.93", "H 2.65 1.02 2.58"], "nearest_atoms_of_the_slab": ["O 0.00 0.00 0.00", "O 3.24 2.14 -0.74", "Zr 1.21 1.56 -0.68", "O 3.34 4.61 0.45", "O 0.60 3.65 -0.09", "O 2.46 -0.20 -0.46", "Zr 4.45 3.81 -0.99", "Zr 1.83 5.53 -0.45", "Zr 1.16 -1.89 -0.45", "O -0.84 2.02 -1.48"]}}, "orbital_levels_from_the_vacuum_eV": {"about": "A thin slab's edges differ from a thick crystal's, and may be those of either face. An empty level within 1.2 eV of the vacuum is left out.", "r²SCAN+rVV10": {"clean_slab_over_the_whole_zone": {"highest_filled": -6.85, "lowest_empty": -2.74}, "free_adsorbate": {"highest_filled": -9.78}, "with_the_adsorbate_on_the_mesh": {"highest_filled": -6.73, "lowest_empty": -2.56, "shares_of_those_on_the_adsorbate": [0.0, 0.0]}}, "HSE06": {"clean_slab_over_the_whole_zone": {"highest_filled": -7.54, "lowest_empty": -2.34}, "free_adsorbate": {"highest_filled": -10.58}, "with_the_adsorbate_on_the_mesh": {"highest_filled": -7.42, "lowest_empty": -2.17, "shares_of_those_on_the_adsorbate": [0.0, 0.0]}}}, "runs_below": "They are those on the slab with its adsorbate, and any that ran out of memory. The references' had like inputs, and are left out with their warnings. The first steps were stopped after six on purpose, which the DFT code can call a failure.", "run_times": ["search for poses with the learned potential PET-MAD-S 1.6.0 and D3 (113 atoms): 1,471 s on 16 vCPUs (AMD EPYC).", "r²SCAN+rVV10 first steps from several poses in the DFT code, 3 runs (113 atoms): 311 to 456 s each on 8 vCPUs (AMD EPYC).", "r²SCAN+rVV10 relaxation, 4 runs (113 atoms): 43 to 231 s each on 8 vCPUs (AMD EPYC).", "r²SCAN+rVV10 forces at displaced structures, for vibrations, in the DFT code (113 atoms): 978 s on 8 vCPUs (AMD EPYC).", "r²SCAN+rVV10 single point, 2 runs (113 atoms): 210 to 315 s each on 8 vCPUs (AMD EPYC).", "rev-vdW-DF2 and RPBE single points (113 atoms): 49 s on 8 vCPUs (AMD EPYC).", "HSE06 single point (113 atoms): 27 s on one H200.", "ωB97M-V single point (113 atoms): 35 s on one H200."]}